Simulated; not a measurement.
{"formula": "BaPtCuSb2", "space_group": "P4/nmm", "property": "optical response and colour of a metal", "method": {"name": "r²SCAN", "program": "dft", "known_error": "In our tests on 21 metals, its reflectance near 633 nm missed the measured one by 4 percentage points in the median, but by 19 to 28 in copper, TiN and AuAl₂, and in an earlier test by 38 in VN."}, "notes": ["The spectrum is that of independent particles, without local fields or spin–orbit coupling. The free electrons' damping isn't calculated, but taken as 0.1 eV. The transitions between bands are smeared by 0.1 eV, and their lifetimes, which would smooth peaks and dips, are left out.", "A reflectance is a flat surface's at normal incidence, and the colour is that of its mirror reflection in daylight. They and ε are means over polarisations. The film is free-standing and has that mean ε, and the sunlight is AM1.5G. The sphere is far smaller than the wavelength, and a value for a range is a mean over photon energy. The dip is the lowest clear local minimum from 390 to 750 nm, and its place is only rough.", "r²SCAN puts the filled d bands of Cu too high, so any transitions from them begin too low, in a true metal by some tenths of an eV.", "The lowest plasmon is taken as the first energy at which ε₁ rises through zero with an ε₂ under 2, or under 5 if that zero is sharp. The strongest peak of energy loss can lie far higher. Over 8 eV ε₁ often grazes zero, so the plasmon can be many eV wide, and another zero could have counted. Its energy hasn't been tested against measurement."], "values": {"unscreened_plasma_energy_of_free_electrons_eV": 3.96, "least_unscreened_plasma_energy_over_polarisations_eV": 2.57, "polarisation_of_plasmon_and_onset": "across c", "lowest_plasmon_eV": 12.46, "interband_onset_eV": null, "reflectance_percent": {"450 nm": 40, "550 nm": 36, "633 nm": 34, "650 nm": 36}, "permittivity_at_633_nm": {"ε1": 1.9, "ε2": 8.3}, "dip_in_reflectance": {"wavelength_nm": 610, "reflectance_percent": 34}, "interband_ε2": {"0.5 eV": 41, "0.75 eV": 32, "1 eV": 23, "1.25 eV": 16, "1.5 eV": 14, "2 eV": 8.2, "3 eV": 12, "5 eV": 7.4}, "colour_CIELAB": {"L*": 67, "a*": -1, "b*": -5, "C*": 5}, "sunlight_absorbed_by_an_opaque_piece_percent": 49, "daylight_through_a_10_nm_film_percent": 43, "width_of_hyperbolic_range_eV": 0.0, "absorption_of_a_small_sphere_in_water_um2_per_um3": {"400 to 700 nm": 17, "700 to 1350 nm": 9.4}, "mean_interband_ε2_from_800_to_2500_nm": 23}, "structure": {"origin_choice": 2, "cell": {"a": 4.738, "c": 10.737}, "sites": [["Ba", "2c", 0.25, 0.25, 0.2422], ["Pt", "2c", 0.25, 0.25, 0.6203], ["Cu", "2a", 0.75, 0.25, 0], ["Sb", "2b", 0.75, 0.25, 0.5], ["Sb", "2c", 0.25, 0.25, 0.8743]], "relaxed_in": "r²SCAN", "starting_structure": "a calculated one from the Open Quantum Materials Database"}, "ground_state": {"method": "r²SCAN", "program": "dft", "energy_above_hull_meV_per_atom": 4, "magnetic_order": "none"}, "notes_on_the_results": {"notes": ["The free electrons' plasma energy is 3.96 eV (4.5 across c and 2.6 along c). The plasmon is given for light polarised across c, where the crystal conducts best. That polarisation's ε₁ first rises through zero at 1.83 eV, but with an ε₂ of 9.0 that is too damped to count as a plasmon. The lowest zero that is sharp, or has little loss, is the plasmon at 12.46 eV.", "Up to 8 eV, the mean ε₂ of the transitions between bands has a local peak of 12 at 3.2 eV. For light polarised across c, the ε₂ of the transitions between bands is already over 1 at 0.3 eV, the lowest energy that is looked at, so no onset is given. A clear window, in which it stays under 1 just above the plasmon, is looked for only where the plasmon lies under 5 eV.", "At 633 nm, by axis, ε is 1.9 + 9.8i across c and 1.8 + 5.3i along c. Depending on the polarisation, it reflects 38% across c and 26% along c, a contrast of 12 points.", "Between 0.5 and 5 eV, a small sphere of it in water absorbs with its most prominent peak at 1.80 eV, where its cross-section for each volume is 21 μm² per μm³ and ε is −1.5 + 7.9i for the polarisation that absorbs most. By 5 eV that cross-section has risen further, to 57. The sphere's plasmon needs ε₁ near −3.5 and a small ε₂.", "From 4.75 eV to 5.73 eV, ε₁ is negative for one polarisation and positive for another, and that is the widest of several such stretches. But to count as hyperbolic it has to be larger in size than ε₂ in both, and no such range is 0.05 eV wide. Within that stretch it comes nearest at 5.12 eV, where ε is 0.93 + 7.3i across c and −0.96 + 7.5i along c."]}, "run_times": {"this_property": ["r²SCAN single point with independent-particle optics (10 atoms, 256 k-points, 128-point k-mesh for the optics, 166 bands, k·p interpolation between the k-points): 1.9 min on 4 vCPUs (AMD EPYC)."]}}